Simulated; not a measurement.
{"formula": "BaCo2(PO4)2·H2O", "space_group": "C2", "property": "band gap and magnetic moments under pressure", "method": {"name": "r²SCAN+U (U = 2.3 eV on Co), from cells of slightly less and more volume with the shape and atoms relaxed, at 0 K", "program": "dft", "known_error": "In our tests of r²SCAN on nine mostly stiff crystals without moments, the gap's dE/d ln V was on average 1.0 eV from the measured one and its dE/dP 7 meV per GPa, though a soft crystal's error per GPa can be many times that, and those tests say nothing of a magnet's slopes."}, "notes": ["The remaining notes are on the crystal's structure and ground state.", "In our tests on oxides, the gap in r²SCAN with a U missed measured ones by 0.5 eV on average, and was about as often too wide as too narrow.", "r²SCAN+U can choose the wrong magnetic order, or give one to a crystal that really has none."], "caution": "Some of these results are doubtful; see the notes after them.", "structure": {"cell": {"a": 9.245, "b": 4.891, "c": 8.328, "beta": 91.85}, "sites": [["Ba", "2a", 0, 0, 0], ["Co", "4c", 0.1675, 0.4405, 0.6475], ["H", "4c", 0.0592, 0.0552, 0.4339], ["P", "4c", 0.1544, 0.5079, 0.2613], ["O", "2b", 0, 0.1713, 0.5], ["O", "4c", 0.0058, 0.5589, 0.7908], ["O", "4c", 0.1794, 0.1986, 0.2546], ["O", "4c", 0.1829, 0.6327, 0.4319], ["O", "4c", 0.2444, 0.1678, 0.8466]], "relaxed_in": "r²SCAN+U (U = 2.3 eV on Co)", "starting_structure": "a calculated one from the Materials Project"}, "values": {"gap_slope_with_pressure_meV_per_GPa": -8.0, "gap_slope_with_log_volume_eV": 0.57, "least_direct_gap_slope_with_log_volume_eV": null, "log_moment_slope_with_log_volume": 0.01, "hydrostatic_bulk_modulus_GPa": 71.1}, "ground_state": {"method": "r²SCAN+U", "program": "dft", "energy_above_hull_meV_per_atom": 6, "band_gap_eV": 3.83, "magnetic_order": "antiferromagnetic"}, "notes_on_the_results": {"notes": ["With 2% less and more volume (steps of 0.02 in ln V), and the shape and atoms relaxed, in the same magnetic order, the pressure changes by +1.49 and −1.35 GPa, which is a bulk modulus of 71.1 GPa. Each 1% of volume changes a by 0.15%, b by 0.39% and c by 0.46%, and the angles too.", "The r²SCAN+U gap changes by −13 meV when squeezed and by +9 meV when stretched, so dE/d ln V is 0.57 eV and dE/dP is −8.0 meV per GPa.", "The least direct gap changes by −20 meV when squeezed and by +7 meV when stretched. Those make no single slope. The squeezed side alone gives a dE/d ln V of 0.99 eV and the stretched side 0.36, and neither counts as a result.", "The integral of the spin density's size, which is 0.37 μB per atom, changes by −0.03% when squeezed and by +0.03% when stretched, so d ln m/d ln V is 0.01.", "Its elastic constants didn't settle whether the structure is mechanically stable, and these results are for it with its symmetry kept.", "A slope of under 1 eV in the volume is within the method's error, so even its sign is unsure."]}, "run_times": {"this_property": ["r²SCAN+U relaxation in a fixed cell, 7 runs (32 atoms, 108 k-points, spin-polarised): from 2.6 min (3 steps) to 4.1 min (6 steps) on 16 vCPUs (AMD EPYC), summing to 23 min.", "r²SCAN+U single point with band energies, 3 runs (32 atoms, 108 k-points, bands at 36 k-points, spin-polarised): 54 to 69 s each on 16 vCPUs (AMD EPYC), summing to 3.1 min.", "Together these used 7.0 vCPU-hours."]}}